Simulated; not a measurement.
{"formula": "CaMg3Si4O12", "space_group": "C2", "property": "Seebeck coefficient against doping and temperature", "of": {"carriers": "holes"}, "method": {"name": "Boltzmann equation at a constant relaxation time, on r²SCAN's bands with spin–orbit coupling", "program": "The DFT code and BoltzTraP2 26.3.1", "known_error": "In our only tests with gaps over 1 eV in r²SCAN, on three oxides and TiCoSb, whose gaps reach 2.2 eV, it fell short of all 14 measured coefficients, typically by a third."}, "notes": ["BoltzTraP2 interpolated the bands from 221 k-points that symmetry leaves distinct, and misses further points near the edges by about 1 meV.", "Each mass is that of one parabolic band with as many holes and the same conductivity or Seebeck coefficient.", "The values without an axis are for grains of all orientations side by side. In so low a symmetry the axes are the conductivity's principal ones, which are found anew at each doping and temperature.", "While one sign of carrier conducts, the coefficient depends on how the relaxation time changes with energy, and not on its length. The second set of values has scattering in proportion to the density of states, which in doped crystals missed measurements by more, nearly always falling short, and sometimes had the wrong sign.", "Doping only moves the Fermi level in the static crystal's bands, which is crude at 10²¹ per cm³. Phonon drag and polarons are left out, and whether the crystal can be so doped or so heated isn't calculated.", "The remaining notes are on the crystal's structure and ground state.", "The gap in r²SCAN is typically 20 to 30% too narrow, by our tests."], "caution": "Some of these results are doubtful; see the notes after them.", "structure": {"cell": {"a": 9.721, "b": 8.889, "c": 5.247, "beta": 107.2}, "sites": [["Ca", "2a", 0, 0.0005, 0], ["Mg", "2a", 0, 0.6086, 0], ["Mg", "2b", 0, 0.447, 0.5], ["Mg", "2b", 0, 0.7966, 0.5], ["Si", "4c", 0.2068, 0.2908, 1.0033], ["Si", "4c", 0.2103, 0.1064, 0.5109], ["O", "4c", 0.1157, 0.6105, 0.3944], ["O", "4c", 0.1199, 0.7896, 0.8969], ["O", "4c", 0.1231, 0.4432, 0.8887], ["O", "4c", 0.1388, 0.9467, 0.4226], ["O", "4c", 0.1476, 0.2179, 0.2443], ["O", "4c", 0.1495, 0.1699, 0.7521]], "relaxed_in": "r²SCAN", "starting_structure": "a calculated one from the Materials Project"}, "values": {"net_doping_per_cm3": [1e+18, 1e+19, 1e+20, 1e+21], "seebeck_coefficient_microvolt_per_K": {"300 K": [755, 557, 359, 164], "600 K": [812, 614, 416, 218], "900 K": [844, 646, 447, 249]}, "seebeck_coefficient_with_scattering_by_density_of_states_microvolt_per_K": {"300 K": [720, 522, 325, 138], "600 K": [790, 592, 393, 197], "900 K": [828, 630, 432, 234]}, "seebeck_coefficient_by_axis_microvolt_per_K": {"best conducting": {"300 K": [755, 557, 359, 163], "600 K": [806, 608, 409, 210], "900 K": [833, 634, 436, 236]}, "second": {"300 K": [760, 562, 364, 171], "600 K": [831, 633, 435, 239], "900 K": [872, 673, 475, 278]}, "third": {"300 K": [745, 547, 350, 164], "600 K": [847, 649, 451, 260], "900 K": [898, 700, 502, 306]}}, "conductivity_over_relaxation_time_1e18_per_ohm_m_s": {"300 K": [0.0059, 0.058, 0.58, 5.4], "600 K": [0.0042, 0.042, 0.42, 3.9], "900 K": [0.0033, 0.033, 0.32, 3.1]}, "conductivity_over_relaxation_time_by_axis_1e18_per_ohm_m_s": {"best conducting": {"300 K": [0.014, 0.14, 1.4, 13], "600 K": [0.0099, 0.099, 0.99, 9.2], "900 K": [0.0073, 0.073, 0.73, 6.9]}, "second": {"300 K": [0.0027, 0.027, 0.27, 2.5], "600 K": [0.0021, 0.021, 0.21, 2.0], "900 K": [0.0018, 0.018, 0.18, 1.8]}, "third": {"300 K": [0.00076, 0.0076, 0.075, 0.65], "600 K": [0.0006, 0.006, 0.06, 0.58], "900 K": [0.00057, 0.0057, 0.057, 0.57]}}, "fermi_level_below_the_valence_band_top_eV": {"300 K": [-0.17, -0.11, -0.05, 0.02], "600 K": [-0.39, -0.28, -0.16, -0.03], "900 K": [-0.63, -0.46, -0.28, -0.09]}, "conductivity_mass_in_electron_masses": {"300 K": [4.8, 4.8, 4.9, 5.3], "600 K": [6.7, 6.7, 6.7, 7.1], "900 K": [8.7, 8.7, 8.7, 9.2]}, "seebeck_mass_in_electron_masses": {"300 K": [7.6, 7.6, 7.5, 7.0], "600 K": [5.9, 5.9, 5.9, 5.6], "900 K": [5.0, 5.0, 5.0, 4.8]}, "highest_power_factor_over_relaxation_time_1e10_W_per_m_K2_s": {"300 K": 15, "600 K": 19, "900 K": 19}, "doping_at_that_power_factor_per_cm3": {"300 K": 8e+20, "600 K": 1e+21, "900 K": 1e+21}, "seebeck_coefficient_at_that_power_factor_microvolt_per_K": {"300 K": 180, "600 K": 218, "900 K": 249}, "gap_of_these_bands_eV": 5.67}, "ground_state": {"method": "r²SCAN", "program": "dft", "energy_above_hull_meV_per_atom": 16, "magnetic_order": "none"}, "notes_on_the_results": {"notes": ["The bands have a gap of 5.67 eV, against a gap of 5.67 eV without spin–orbit coupling.", "Within 0.3 eV of their top, the valence bands have maxima at Γ (one valley), at the zone-boundary point k = (1, 0, 0) (one valley, 0.11 eV lower), at the zone-boundary point k = (0, 0, 0.5) (one valley, 0.20 eV lower) and at the zone-boundary point k = (0.5, 0.5, 0) (one valley, 0.22 eV lower). Here k is in the reciprocal axes of the conventional cell. Valleys with a barrier of under 15 meV between them count as one.", "The highest power factor is sought among the dopings of 10¹⁷ to 10²¹ per cm³ that give the coefficient the carriers' own sign, and leave the Fermi level within 0.5 eV of the gap. At 600 and 900 K it is still rising at one of those limits."]}, "run_times": {"this_property": ["r²SCAN+SOC single point with band energies, 3 runs (20 atoms, 45 k-points): from 24 s (bands at 42 k-points) to 79 s (bands at 157 k-points) on 16 vCPUs, summing to 2.4 min.", "BoltzTraP2, band interpolation and Boltzmann transport (20 atoms, 24 bands, 221 irreducible k-points): 10 s on 4 vCPUs (Intel Xeon).", "BoltzTraP2, band interpolation and search for valleys (20 atoms, 24 bands, 221 irreducible k-points): 6 s on 4 vCPUs (Intel Xeon).", "Together these used 39 vCPU-minutes."]}}